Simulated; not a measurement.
{"formula": "GaPaI6", "space_group": "C2/m", "property": "relaxed structure and formation energy", "method": {"name": "r²SCAN+rVV10", "program": "dft", "known_error": "On compounds of Pa to Cm in our tests, with or without rVV10, it missed over 50 measured formation enthalpies by 0.07 to 0.08 eV per atom and 147 volumes by 2.2% on average. Its competing phases and elements may have used any of our builds. Put on one zero, their energies agreed within 0.13 meV per atom in nine of ten, but about one magnetic run in fifty ended in another state."}, "notes": ["The values with spin–orbit coupling rest on a further run, with no atom moved. All the others leave it out. With Pa to Cm we haven't tested the coupling's effect on the formation energy against measurement, and it can differ much between functionals and between programs.", "The hull is built from a list of measured and predicted phases of these elements, in the same method. Most of those were relaxed by a learned potential and then loosely by DFT, which in a few left the potential's cell as it was.", "In our tests the cohesive energies of Th to Cm missed by up to 1 eV per atom.", "A label such as I1 counts that element's sites, in the structure's order.", "Our list of phases has no other structure of this formula, so none was compared.", "Few compounds of Pa have been made, so a missing competing phase is likelier than usual.", "Protactinium has no stable isotope, so this crystal is radioactive.", "Where empty 5f levels set the gap, that in r²SCAN+rVV10 can be far narrower than a hybrid functional's, and we haven't tested it against measurement.", "With spin–orbit coupling a gap in r²SCAN+rVV10 is usually too narrow, so it needn't be nearer the real one than the gap without."], "structure": {"cell": {"a": 7.638, "b": 12.467, "c": 7.537, "beta": 107.49}, "sites": [["Ga", "2a", 0, 0, 0], ["Pa", "2d", 0, 0.5, 0.5], ["I", "4i", 0.2504, 0, 0.7292], ["I", "8j", 0.2277, 0.3352, 0.7434]], "relaxed_in": "r²SCAN+rVV10", "before_relaxation": {"source": "a calculated one from the Alexandria database", "space_group": "C2/m", "cell": {"a": 7.812, "b": 13.91, "c": 7.777, "beta": 107.44}, "sites": [["Ga", "2a", 0, 0, 0], ["Pa", "2d", 0, 0.5, 0.5], ["I", "4i", 0.2604, 0, 0.7284], ["I", "8j", 0.2269, 0.3519, 0.7346]]}}, "values": {"formation_energy_eV_per_atom": -0.859, "energy_above_hull_meV_per_atom": 29, "cohesive_energy_eV_per_atom": 3.19, "band_gap_eV": 0.99, "gap_is_direct": false, "least_direct_gap_eV": 1.01, "density_g_per_cm3": 5.15, "volume_Å3_per_atom": 42.78, "magnetic_order": "none", "formation_energy_with_spin_orbit_eV_per_atom": -0.864, "band_gap_with_spin_orbit_eV": 0.84, "least_direct_gap_with_spin_orbit_eV": 0.87, "dimensions_of_bonding": 2, "is_polar": false, "nearest_neighbours_Å": {"Pa–I": 2.93, "Ga–I": 3.14}, "neighbours": {"Ga": "6 I (4 at 3.14 and 2 at 3.19 Å) [GaI₆ octahedron, angles 82 to 98°]", "Pa": "6 I (2 at 2.93 and 4 at 2.95 Å) [PaI₆ octahedron]", "I1": "1 Pa at 2.93 Å and 1 Ga at 3.19 Å", "I2": "1 Pa at 2.95 Å and 1 Ga at 3.14 Å"}, "lowest_mixture_of_other_formulas": [{"formula": "PaI4", "space_group": "P2_1/c", "share_of_atoms": 0.625, "formation_energy_eV_per_atom": -1.122, "structure_is_by_analogy": true}, {"formula": "GaI2", "space_group": "C2/m", "share_of_atoms": 0.375, "formation_energy_eV_per_atom": -0.499, "structure_is_by_analogy": true}], "energy_above_that_mixture_meV_per_atom": 29}, "notes_on_the_results": {"notes": ["DFT reaches this structure both by itself and after a learned potential has taken the relaxation's first steps. No distortion of lower symmetry was looked for, except any that an order of spins or orbitals brings, so the crystal may be unstable against one.", "Through its 6 I, Ga shares edges with 2 Pa, and corners with 2 Pa. Through its 6 I, Pa shares edges with 2 Ga, and corners with 2 Ga.", "The strongest bonds, judged by their lengths, form layers, and the shortest contact between those is I–I at 4.18 Å.", "The formation energy is relative to α-Ga, tetragonal Pa and solid I₂.", "The GaI₂ in the mixture lies 15 meV per atom below a measured form, which is in space group R3c (COD 1537330).", "No moments survive from a start with parallel spins.", "The band gap is indirect, from the zone-boundary point k = (0, 0, 0.5) to the zone-boundary point k = (0.5, 0.5, −0.5). The least direct gap lies at the zone-boundary point k = (0, 0, 0.5). Here k is in the reciprocal axes of the conventional cell."]}, "run_times": {"relaxation_and_ground_state": ["The learned potential PET-MAD, first guess at the structure, which DFT may not use (8 atoms): 12 s on 4 vCPUs (Intel Xeon).", "r²SCAN+rVV10 single point, 3 runs (8 atoms, 3×3×3 k-mesh): from 13 s to 38 s (spin-polarised) on 4 vCPUs (Intel Xeon), summing to 73 s.", "r²SCAN+rVV10 relaxation, 3 runs (8 atoms): from 5 s (3×3×3 k-mesh, 5 steps) to 25 s (5×5×5 k-mesh, 2 steps) on 16 vCPUs, summing to 45 s.", "r²SCAN+rVV10 relaxation (8 atoms, 3×3×3 k-mesh, 4 steps): 18 s on 4 vCPUs (Intel Xeon).", "r²SCAN+rVV10 single point with band energies, 2 runs (8 atoms, 30 k-points): 7 s (bands at 57 k-points) and 9 s (bands at 77 k-points) on 16 vCPUs (AMD EPYC).", "r²SCAN+rVV10 single point with band energies (8 atoms, 30 k-points, bands at 34 k-points): 30 s on 4 vCPUs (Intel Xeon).", "r²SCAN+rVV10+SOC single point with band energies, 2 runs (8 atoms, 3×3×3 k-mesh): 8 s (with a search for the band edges over many further k-points) and 15 s (bands at 10 k-points) on 16 vCPUs.", "Together these used 31 vCPU-minutes."]}}